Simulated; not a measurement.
{"formula": "Rb4Pu3SnTe8", "space_group": "R-3m", "property": "electric field gradients and quadrupole couplings", "method": {"name": "r²SCAN+rVV10", "program": "dft", "known_error": "In our tests on 74 crystals, none a known magnet or with a U, 83 quadrupole couplings lay typically 10% from the measured ones, but small ones can be far off, and in four salts with nearly degenerate d orbitals Fe's Mössbauer splittings were mostly 1.6 to 3 times too large."}, "notes": ["The gradients are for atoms at rest. Vzz is the tensor's principal value of largest size. A coupling is the size of eQVzz/h, for the isotope's tabulated quadrupole moment Q (Stone, IAEA, INDC(NDS)-0833, 2021). A site's number counts its element's sites in the structure's order.", "Spin–orbit coupling is left out, which can move the gradients at and beside Pu, Sn and Te. In our tests it moved some heavy elements' by next to nothing, and Bi's in Bi₂Se₃ by over half.", "The gradients are those of the magnetic state, whose order, uneven filling of the orbitals or slight distortion can give a site a gradient or an asymmetry that the structure's symmetry forbids. Where it makes a site's atoms differ, the largest is given. An NQR line leaves out the hyperfine field of that order, which would split it.", "The remaining notes are on the crystal's structure and ground state.", "A partly filled 5f shell has several states in r²SCAN, and a calculation can end in one that is up to 0.1 eV per atom above the lowest, with another gap and another ranking of the magnetic orders. In our tests, r²SCAN's volumes for metals with moments on plutonium ran from 6% too small to 10% too large.", "The ground state's moments on plutonium are the spins alone, without the orbital moments that spin–orbit coupling brings. The real moments on plutonium, and their order, may be quite different, and in many such metals they vanish.", "DFT can miss strong correlation in the 5f bands of plutonium, so the real states at the Fermi level may be quite different.", "r²SCAN+rVV10 can give a metal moments that are too large, or that the real one lacks, and can choose the wrong order."], "caution": "Some of these results are doubtful; see the notes after them.", "values": {"sites": {"Rb1": {"Vzz_1e21_V_per_m2": -3.27, "asymmetry": 0.0, "Vzz_axis": "along c", "isotope": "87Rb", "quadrupole_coupling_size_MHz": 10.6, "highest_NQR_line_MHz": 5.28}, "Rb2": {"Vzz_1e21_V_per_m2": -2.97, "asymmetry": 0.25, "Vzz_axis": "along c", "isotope": "87Rb", "quadrupole_coupling_size_MHz": 9.6, "highest_NQR_line_MHz": 4.85}, "Pu": {"Vzz_1e21_V_per_m2": null}, "Sn": {"Vzz_1e21_V_per_m2": -2.52, "asymmetry": 0.0}, "Te1": {"Vzz_1e21_V_per_m2": 1.16, "asymmetry": 0.0}, "Te2": {"Vzz_1e21_V_per_m2": 12.6, "asymmetry": 0.07}}}, "structure": {"cell": {"a": 9.207, "c": 25.017}, "sites": [["Rb", "3a", 0, 0, 0], ["Rb", "9e", 0.5, 0, 0], ["Pu", "9d", 0.5, 0, 0.5], ["Sn", "3b", 0, 0, 0.5], ["Te", "6c", 0, 0, 0.2338], ["Te", "18h", 0.1629, 0.8371, 0.0995]], "relaxed_in": "r²SCAN+rVV10", "starting_structure": "a calculated one from the Alexandria database"}, "ground_state": {"method": "r²SCAN+rVV10", "program": "dft", "energy_above_hull_meV_per_atom": 21, "magnetic_order": "ferromagnetic", "kind_of_order_is_decided_in_this_method": false}, "notes_on_the_results": {"notes": ["In 10²¹ V/m², Vzz comes out as −12.9 (asymmetry 0.51) at Pu. That isn't given as a value, since the f shell may be partly filled, and this calculation can't be relied on for which of its orbitals are filled.", "At Sn, Te1 and Te2, a coarser mesh of k-points may change the gradient by up to a quarter, or by 0.04 × 10²¹ V/m² where it is small.", "The remaining notes are on the crystal's structure and ground state.", "The magnetic order is undecided, since the lowest states are too close to rank with confidence."]}, "run_times": {"this_property": ["r²SCAN+rVV10 single point with electric field gradients, 2 runs (16 atoms, spin-polarised): 5.1 min (7×7×7 k-mesh) and 5.5 min (196 k-points) on 16 vCPUs (Intel Xeon)."]}}